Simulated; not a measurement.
{"formula": "YBi3Ru4O14", "space_group": "R-3m", "property": "orbital make-up of the electronic states", "method": {"name": "r²SCAN, with Löwdin's projections of the states", "program": "our DFT code", "known_error": "In our tests on 61 crystals, our DFT code and VASP agreed within 0.05 eV on a centre and 1 point on a share nine times in ten, but another choice of orbitals often changes a share by 10 to 60% of itself, and typically moves a centre by 0.1 eV, or by 0.3 for an early metal's d and 0.7 for a metal's p."}, "notes": ["Our DFT code projects the states on free atoms' orbitals, made orthogonal by Löwdin's method, and our own script averages over energy, so counts and shares are approximate.", "A shell's centre is the mean energy of the middle 80% of its filled states, over all its element's atoms, and its marks are the means around their 10% and 90% points. Its count includes its share of the bonds, so a formally empty shell has one too.", "What a shell has below the lowest energy that is counted, as in the 2s bands of N, O and F, is left out, so its count can be short.", "Energies are from the Fermi level, and states are counted down to −12 eV, or −17 for Bi 6s. A shell may have gaps between its marks, so its centre is a mean and needn't be a level. Weight in a distant band can pull a mark far out, and the centre too.", "Densities of states are of both spins, and are converged to about 5%, except beside narrow peaks and in dips. Those at the Fermi level are averaged over about 0.1 eV, so beside a steep edge they take in its tail.", "The rest of the states lies in shells that aren't named, such as most elements' outer s, or in no orbital, as between the atoms. Most metals' empty p shells aren't projected on, so their neighbours' counts and shares take in part of that weight.", "The d shell of Y is wide enough to take in part of the neighbours' states, so its weight in the filled states and at the Fermi level can be too high.", "These states are calculated without spin–orbit coupling, which would split Bi 6p.", "The remaining notes are on the crystal's structure and ground state.", "Without a U, r²SCAN can turn an insulating oxide or halide with moments into a metal.", "The magnetic orders were compared without spin–orbit coupling, which is strong on Ru, and can change which is lowest.", "r²SCAN can give a metal moments that are too large, or that the real one lacks, and can choose the wrong order."], "caution": "The crystal's structure or ground state is in some doubt; see the notes after the results.", "structure": {"cell": {"a": 7.245, "c": 17.956}, "sites": [["Y", "3a", 0, 0, 0], ["Bi", "9d", 0.5, 0, 0.5], ["Ru", "3b", 0, 0, 0.5], ["Ru", "9e", 0.5, 0, 0], ["O", "6c", 0, 0, 0.1201], ["O", "18h", 0.1357, 0.8643, 0.4428], ["O", "18h", 0.1377, 0.8623, 0.6934]], "relaxed_in": "r²SCAN", "starting_structure": "a calculated one from the Materials Project"}, "values": {"filled_shells": {"Y 4d": {"electrons_per_atom": 1.1, "centre_eV": -5.03, "lower_mark_eV": -8.0, "upper_mark_eV": -2.3}, "Bi 6s": {"electrons_per_atom": 1.8, "centre_eV": -9.6, "lower_mark_eV": -11.5, "upper_mark_eV": -2.5}, "Bi 6p": {"electrons_per_atom": 1.3, "centre_eV": -5.39, "lower_mark_eV": -7.4, "upper_mark_eV": -1.3}, "Ru 4d": {"electrons_per_atom": 5.9, "centre_eV": -3.54, "lower_mark_eV": -7.2, "upper_mark_eV": -0.5}, "O 2p": {"electrons_per_atom": 4.9, "centre_eV": -4.63, "lower_mark_eV": -7.1, "upper_mark_eV": -2.3}}, "states_at_the_fermi_level_per_eV_per_atom": 0.26, "mean_states_per_eV_per_atom_in_ranges_from_the_fermi_level": {"−1.5 to 0 eV": 0.41, "−0.3 to 0 eV": 0.29, "0 to 0.3 eV": 0.27, "0 to 1.5 eV": 0.24}, "shares_at_the_fermi_level_percent": {"Ru 4d": 68, "O 2p": 25, "Bi 6p": 3, "Bi 6s": 2, "the rest": 2}, "states_at_the_fermi_level_per_eV_per_atom_of_its_element": {"Y 4d": 0.024, "Bi 6s": 0.029, "Bi 6p": 0.062, "Ru 4d": 0.96, "O 2p": 0.1}}, "ground_state": {"method": "r²SCAN", "program": "our DFT code", "energy_above_hull_meV_per_atom": 8, "magnetic_order": "ferrimagnetic", "kind_of_order_is_decided_in_this_method": false}, "notes_on_the_results": {"notes": ["Within 1.5 eV of the Fermi level the density of states, per eV and atom and averaged over about 0.1 eV, is highest (0.79) at −1.35 eV. It stays above half of that from −1.63 to −1.12 eV, which reaches beyond those 1.5 eV. Unaveraged, it is under 0.002, as in a gap or a very light band, from about +1.33 to +1.68 eV.", "The remaining notes are on the crystal's structure and ground state.", "The magnetic order is undecided, since the lowest states are too close to rank with confidence.", "A distortion to a lower symmetry shifts atoms by up to 0.02 Å, which is averaged out in the structure that is given."]}, "run_times": {"this_property": ["Our DFT code, r²SCAN single point with density of states (22 atoms, 6×6×6 k-mesh, 11×11×11 k-mesh for the density of states, spin-polarised): 5.5 min on 16 vCPUs (AMD EPYC)."]}}